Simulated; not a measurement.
{"material": "amorphous Si₀.₉Sc₀.₁O₁.₉₅ on GaN", "family": "amorphous insulators on GaN and silicon carbide", "design": {"channel": "GaN", "host": "Si", "guest": "Sc", "share": 0.1, "nitrogen": 0}, "what": "one periodic stack of amorphous Si₀.₉Sc₀.₁O₁.₉₅ and GaN(0001), with two interfaces", "formula": "Ga120Sc4H18N120O89Si37", "method": "Quenched from the melt with the learned potential PET-MAD, and partly relaxed in r²SCAN with the channel's inner planes held. The barriers use this stack's line-up, HSE06 edges for the channel, and dielectric-dependent PBE0 edges for the vibrating glass. The channel is two mirrored halves, whose backs are capped with hydrogen and face each other across a gap.", "check_against_measurements": {"summary": "Barriers for holes were compared with 18 photoemission values from three groups, mostly of simple oxides on GaN. A change of insulator within one group's values was 0.63 eV off, against 1.03 eV for predicting no change, but among the metal oxides alone it was hardly better than predicting no change. Barriers for electrons failed the same check (1.6 eV off, no better than no change), and oxynitrides, the interface's own dipole and the other properties are unchecked.", "properties": {"barrier for holes": {"bar": "missed, with an error in a change of 0.63 eV, where 0.5 was allowed and predicting no change gives 1.03", "least_change_taken_as_resolved": "0.65 eV"}}, "failed": {"barrier for electrons": "an error in a change of 1.63 eV, against a bar of 0.50 and 1.60 for predicting no change"}}, "known_limit": "Against 12 measured cases on GaN and SiC, ten of this method's conduction edges were within about 0.8 eV, as often high as low. MgO's was about 3 eV too low, and that of an oxide of Al and Ti 1.5 eV too high. So a change in the barrier for electrons between insulators was no better than predicting none.", "caveats": ["By our own rule, a cell is partly crystallised if its cations' strongest Bragg peak is over half a perfect crystal's. Glassy ones have 0.15 to 0.4 of it, and some lie between.", "The hybrid's gaps of these glasses can miss those of real films by about 2 eV either way. Silica's is 9.9 eV against a measured 8.9 (Afanas'ev and Stesmans, 2000), and MgO's barriers on GaN are 2.3 eV for holes and 0.1 for electrons, against a measured 1.2 and 2.8 (Supardan and colleagues, 2019)."], "against_photoemission": "This very pair wasn't compared. In the check's SiO₂ on GaN, the barrier for holes is within 0.1 eV of the median of 2 series of measurements (whose values span 1.2 eV). This design may miss by another amount.", "quench_ps": 13.8, "partly_crystallised": false, "strongest_bragg_peak_of_the_cations": 0.198, "barriers_ev": {"electrons": 3.719, "holes": 2.255}, "r2scan_gap_at_one_k_point_ev": 2.137, "largest_force_left_ev_angstrom": 0.039, "structure_from_learned_potential": {"lattice_angstrom": [[9.567, 5.524, 0.0], [-9.567, 5.524, 0.0], [0.0, 0.0, 47.978]], "sites_fractional": [["Ga", 0.9951, 0.5033, 0.5867], ["Ga", 0.1642, 0.8346, 0.5858], ["Ga", 0.0048, 0.0151, 0.5834], ["Ga", 0.1594, 0.3221, 0.5845], ["Ga", 0.316, 0.6532, 0.5891], ["Ga", 0.3452, 0.1736, 0.5796], ["Ga", 0.504, 0.5109, 0.5852], ["Ga", 0.6667, 0.8357, 0.582], ["Ga", 0.4974, 0.995, 0.5822], ["Ga", 0.6561, 0.3289, 0.586], ["Ga", 0.8325, 0.6712, 0.5844], ["Ga", 0.8306, 0.169, 0.585], ["N", 0.1619, 0.6679, 0.5719], ["N", 0.3327, 0.0008, 0.5711], ["N", 0.1766, 0.1681, 0.5692], ["N", 0.3268, 0.494, 0.5733], ["N", 0.4893, 0.8222, 0.5723], ["N", 0.502, 0.3448, 0.57], ["N", 0.668, 0.6711, 0.5691], ["N", 0.8354, 0.0065, 0.5706], ["N", 0.6653, 0.1669, 0.5712], ["N", 0.8258, 0.4974, 0.5729], ["N", 0.0015, 0.8426, 0.5723], ["N", 0.9986, 0.3357, 0.5725], ["Ga", 0.1666, 0.6664, 0.5315], ["Ga", 0.3324, 0.9989, 0.53], ["Ga", 0.1675, 0.1671, 0.5292], ["Ga", 0.3329, 0.4998, 0.5318], ["Ga", 0.4973, 0.83, 0.5311], ["Ga", 0.5017, 0.3364, 0.5298], ["Ga", 0.6669, 0.6666, 0.5298], ["Ga", 0.8336, 0.001, 0.5301], ["Ga", 0.6674, 0.1676, 0.5306], ["Ga", 0.8325, 0.4994, 0.5316], ["Ga", 0.0003, 0.8344, 0.5311], ["Ga", 0.9998, 0.3343, 0.5313], ["N", 0.0, 0.5, 0.5173], ["N", 0.1667, 0.8333, 0.5173], ["N", 0.0, 0.0, 0.5173], ["N", 0.1667, 0.3333, 0.5173], ["N", 0.3333, 0.6667, 0.5173], ["N", 0.3333, 0.1667, 0.5173], ["N", 0.5, 0.5, 0.5173], ["N", 0.6667, 0.8333, 0.5173], ["N", 0.5, 0.0, 0.5173], ["N", 0.6667, 0.3333, 0.5173], ["N", 0.8333, 0.6667, 0.5173], ["N", 0.8333, 0.1667, 0.5173], ["Ga", 0.0, 0.5, 0.4765], ["Ga", 0.1667, 0.8333, 0.4765], ["Ga", 0.0, 0.0, 0.4765], ["Ga", 0.1667, 0.3333, 0.4765], ["Ga", 0.3333, 0.6667, 0.4765], ["Ga", 0.3333, 0.1667, 0.4765], ["Ga", 0.5, 0.5, 0.4765], ["Ga", 0.6667, 0.8333, 0.4765], ["Ga", 0.5, 0.0, 0.4765], ["Ga", 0.6667, 0.3333, 0.4765], ["Ga", 0.8333, 0.6667, 0.4765], ["Ga", 0.8333, 0.1667, 0.4765], ["N", 0.1667, 0.6667, 0.4632], ["N", 0.3333, 1.0, 0.4632], ["N", 0.1667, 0.1667, 0.4632], ["N", 0.3333, 0.5, 0.4632], ["N", 0.5, 0.8333, 0.4632], ["N", 0.5, 0.3333, 0.4632], ["N", 0.6667, 0.6667, 0.4632], ["N", 0.8333, 1.0, 0.4632], ["N", 0.6667, 0.1667, 0.4632], ["N", 0.8333, 0.5, 0.4632], ["N", 0.0, 0.8333, 0.4632], ["N", 1.0, 0.3333, 0.4632], ["Ga", 0.1667, 0.6667, 0.4224], ["Ga", 0.3333, 1.0, 0.4224], ["Ga", 0.1667, 0.1667, 0.4224], ["Ga", 0.3333, 0.5, 0.4224], ["Ga", 0.5, 0.8333, 0.4224], ["Ga", 0.5, 0.3333, 0.4224], ["Ga", 0.6667, 0.6667, 0.4224], ["Ga", 0.8333, 1.0, 0.4224], ["Ga", 0.6667, 0.1667, 0.4224], ["Ga", 0.8333, 0.5, 0.4224], ["Ga", 0.0, 0.8333, 0.4224], ["Ga", 1.0, 0.3333, 0.4224], ["N", 0.0, 0.5, 0.4091], ["N", 0.1667, 0.8333, 0.4091], ["N", 0.0, 0.0, 0.4091], ["N", 0.1667, 0.3333, 0.4091], ["N", 0.3333, 0.6667, 0.4091], ["N", 0.3333, 0.1667, 0.4091], ["N", 0.5, 0.5, 0.4091], ["N", 0.6667, 0.8333, 0.4091], ["N", 0.5, 0.0, 0.4091], ["N", 0.6667, 0.3333, 0.4091], ["N", 0.8333, 0.6667, 0.4091], ["N", 0.8333, 0.1667, 0.4091], ["Ga", 0.0, 0.5, 0.3683], ["Ga", 0.1667, 0.8333, 0.3683], ["Ga", 0.0, 0.0, 0.3683], ["Ga", 0.1667, 0.3333, 0.3683], ["Ga", 0.3333, 0.6667, 0.3683], ["Ga", 0.3333, 0.1667, 0.3683], ["Ga", 0.5, 0.5, 0.3683], ["Ga", 0.6667, 0.8333, 0.3683], ["Ga", 0.5, 0.0, 0.3683], ["Ga", 0.6667, 0.3333, 0.3683], ["Ga", 0.8333, 0.6667, 0.3683], ["Ga", 0.8333, 0.1667, 0.3683], ["N", 0.1667, 0.6667, 0.3549], ["N", 0.3333, 1.0, 0.3549], ["N", 0.1667, 0.1667, 0.3549], ["N", 0.3333, 0.5, 0.3549], ["N", 0.5, 0.8333, 0.3549], ["N", 0.5, 0.3333, 0.3549], ["N", 0.6667, 0.6667, 0.3549], ["N", 0.8333, 1.0, 0.3549], ["N", 0.6667, 0.1667, 0.3549], ["N", 0.8333, 0.5, 0.3549], ["N", 0.0, 0.8333, 0.3549], ["N", 1.0, 0.3333, 0.3549], ["H", 0.3333, 1.0, 0.3337], ["H", 0.1667, 0.1667, 0.3337], ["H", 0.3333, 0.5, 0.3337], ["H", 0.5, 0.8333, 0.3337], ["H", 0.6667, 0.6667, 0.3337], ["H", 0.6667, 0.1667, 0.3337], ["H", 0.8333, 0.5, 0.3337], ["H", 0.0, 0.8333, 0.3337], ["H", 1.0, 0.3333, 0.3337], ["Ga", 0.9985, 0.4914, 0.9978], ["Ga", 0.1719, 0.8371, 0.0028], ["Ga", 0.0058, 0.9981, 0.0014], ["Ga", 0.1675, 0.3298, 0.9998], ["Ga", 0.3302, 0.6639, 0.9984], ["Ga", 0.3514, 0.1723, 0.0017], ["Ga", 0.5127, 0.5117, 0.9954], ["Ga", 0.6684, 0.8325, 0.0062], ["Ga", 0.5012, 0.9974, 0.9992], ["Ga", 0.6525, 0.3244, 0.0014], ["Ga", 0.846, 0.6681, 0.9973], ["Ga", 0.8321, 0.1642, 0.0017], ["N", 0.1627, 0.661, 0.0129], ["N", 0.3415, 0.0029, 0.0149], ["N", 0.1772, 0.1687, 0.0123], ["N", 0.3367, 0.498, 0.0107], ["N", 0.4986, 0.8281, 0.0137], ["N", 0.5033, 0.3481, 0.0152], ["N", 0.6791, 0.6708, 0.0129], ["N", 0.8365, 0.9991, 0.0141], ["N", 0.6652, 0.165, 0.0137], ["N", 0.8291, 0.4912, 0.011], ["N", 0.0021, 0.8325, 0.0149], ["N", 0.0039, 0.3291, 0.0142], ["Ga", 0.1658, 0.6649, 0.0536], ["Ga", 0.3346, 0.0005, 0.0548], ["Ga", 0.1687, 0.1678, 0.0539], ["Ga", 0.3348, 0.4997, 0.0526], ["Ga", 0.4981, 0.8325, 0.0545], ["Ga", 0.5007, 0.3362, 0.0548], ["Ga", 0.6682, 0.6648, 0.0539], ["Ga", 0.8347, 0.0008, 0.055], ["Ga", 0.666, 0.1664, 0.0543], ["Ga", 0.8333, 0.4991, 0.0529], ["Ga", 0.9994, 0.8324, 0.0546], ["Ga", 0.0013, 0.3338, 0.0543], ["N", 0.0, 0.5, 0.0675], ["N", 0.1667, 0.8333, 0.0675], ["N", 0.0, 0.0, 0.0675], ["N", 0.1667, 0.3333, 0.0675], ["N", 0.3333, 0.6667, 0.0675], ["N", 0.3333, 0.1667, 0.0675], ["N", 0.5, 0.5, 0.0675], ["N", 0.6667, 0.8333, 0.0675], ["N", 0.5, 0.0, 0.0675], ["N", 0.6667, 0.3333, 0.0675], ["N", 0.8333, 0.6667, 0.0675], ["N", 0.8333, 0.1667, 0.0675], ["Ga", 0.0, 0.5, 0.1083], ["Ga", 0.1667, 0.8333, 0.1083], ["Ga", 0.0, 0.0, 0.1083], ["Ga", 0.1667, 0.3333, 0.1083], ["Ga", 0.3333, 0.6667, 0.1083], ["Ga", 0.3333, 0.1667, 0.1083], ["Ga", 0.5, 0.5, 0.1083], ["Ga", 0.6667, 0.8333, 0.1083], ["Ga", 0.5, 0.0, 0.1083], ["Ga", 0.6667, 0.3333, 0.1083], ["Ga", 0.8333, 0.6667, 0.1083], ["Ga", 0.8333, 0.1667, 0.1083], ["N", 0.1667, 0.6667, 0.1216], ["N", 0.3333, 1.0, 0.1216], ["N", 0.1667, 0.1667, 0.1216], ["N", 0.3333, 0.5, 0.1216], ["N", 0.5, 0.8333, 0.1216], ["N", 0.5, 0.3333, 0.1216], ["N", 0.6667, 0.6667, 0.1216], ["N", 0.8333, 1.0, 0.1216], ["N", 0.6667, 0.1667, 0.1216], ["N", 0.8333, 0.5, 0.1216], ["N", 0.0, 0.8333, 0.1216], ["N", 1.0, 0.3333, 0.1216], ["Ga", 0.1667, 0.6667, 0.1624], ["Ga", 0.3333, 1.0, 0.1624], ["Ga", 0.1667, 0.1667, 0.1624], ["Ga", 0.3333, 0.5, 0.1624], ["Ga", 0.5, 0.8333, 0.1624], ["Ga", 0.5, 0.3333, 0.1624], ["Ga", 0.6667, 0.6667, 0.1624], ["Ga", 0.8333, 1.0, 0.1624], ["Ga", 0.6667, 0.1667, 0.1624], ["Ga", 0.8333, 0.5, 0.1624], ["Ga", 0.0, 0.8333, 0.1624], ["Ga", 1.0, 0.3333, 0.1624], ["N", 0.0, 0.5, 0.1757], ["N", 0.1667, 0.8333, 0.1757], ["N", 0.0, 0.0, 0.1757], ["N", 0.1667, 0.3333, 0.1757], ["N", 0.3333, 0.6667, 0.1757], ["N", 0.3333, 0.1667, 0.1757], ["N", 0.5, 0.5, 0.1757], ["N", 0.6667, 0.8333, 0.1757], ["N", 0.5, 0.0, 0.1757], ["N", 0.6667, 0.3333, 0.1757], ["N", 0.8333, 0.6667, 0.1757], ["N", 0.8333, 0.1667, 0.1757], ["Ga", 0.0, 0.5, 0.2165], ["Ga", 0.1667, 0.8333, 0.2165], ["Ga", 0.0, 0.0, 0.2165], ["Ga", 0.1667, 0.3333, 0.2165], ["Ga", 0.3333, 0.6667, 0.2165], ["Ga", 0.3333, 0.1667, 0.2165], ["Ga", 0.5, 0.5, 0.2165], ["Ga", 0.6667, 0.8333, 0.2165], ["Ga", 0.5, 0.0, 0.2165], ["Ga", 0.6667, 0.3333, 0.2165], ["Ga", 0.8333, 0.6667, 0.2165], ["Ga", 0.8333, 0.1667, 0.2165], ["N", 0.1667, 0.6667, 0.2299], ["N", 0.3333, 1.0, 0.2299], ["N", 0.1667, 0.1667, 0.2299], ["N", 0.3333, 0.5, 0.2299], ["N", 0.5, 0.8333, 0.2299], ["N", 0.5, 0.3333, 0.2299], ["N", 0.6667, 0.6667, 0.2299], ["N", 0.8333, 1.0, 0.2299], ["N", 0.6667, 0.1667, 0.2299], ["N", 0.8333, 0.5, 0.2299], ["N", 0.0, 0.8333, 0.2299], ["N", 1.0, 0.3333, 0.2299], ["H", 0.3333, 1.0, 0.2511], ["H", 0.1667, 0.1667, 0.2511], ["H", 0.3333, 0.5, 0.2511], ["H", 0.5, 0.8333, 0.2511], ["H", 0.6667, 0.6667, 0.2511], ["H", 0.6667, 0.1667, 0.2511], ["H", 0.8333, 0.5, 0.2511], ["H", 0.0, 0.8333, 0.2511], ["H", 1.0, 0.3333, 0.2511], ["O", 0.9808, 0.5033, 0.6243], ["O", 0.7474, 0.3996, 0.8406], ["O", 0.5472, 0.2573, 0.618], ["Si", 0.1841, 0.2175, 0.7187], ["O", 0.4343, 0.2815, 0.863], ["O", 0.2528, 0.8615, 0.6762], ["O", 0.0268, 0.9085, 0.7521], ["O", 0.1901, 0.1945, 0.839], ["Si", 0.0705, 0.8175, 0.855], ["O", 0.9349, 0.074, 0.663], ["O", 0.9414, 0.6691, 0.8446], ["O", 0.5758, 0.4569, 0.7855], ["Si", 0.7796, 0.5562, 0.8504], ["O", 0.0615, 0.8536, 0.921], ["Si", 0.1387, 0.854, 0.7481], ["O", 0.1323, 0.7743, 0.7768], ["O", 0.2956, 0.9902, 0.7489], ["O", 0.3211, 0.6471, 0.9613], ["O", 0.9375, 0.105, 0.7595], ["O", 0.0379, 0.0704, 0.9128], ["O", 0.7993, 0.7941, 0.9136], ["O", 0.7636, 0.4438, 0.7543], ["O", 0.3268, 0.0767, 0.6447], ["O", 0.3169, 0.1365, 0.7971], ["O", 0.5444, 0.355, 0.9222], ["Si", 0.6039, 0.4081, 0.7559], ["O", 0.4568, 0.5612, 0.6877], ["Si", 0.068, 0.7634, 0.9463], ["O", 0.8353, 0.1572, 0.9643], ["O", 0.7873, 0.0741, 0.719], ["O", 0.2816, 0.1806, 0.9418], ["Si", 0.5493, 0.0016, 0.8143], ["O", 0.524, 0.9707, 0.9634], ["O", 0.4929, 0.5823, 0.8951], ["O", 0.1358, 0.0879, 0.698], ["O", 0.066, 0.1751, 0.614], ["O", 0.4951, 0.9958, 0.6202], ["Si", 0.3429, 0.6615, 0.7437], ["Si", 0.5573, 0.7224, 0.6796], ["O", 0.4851, 0.045, 0.7884], ["Si", 0.8544, 0.389, 0.7705], ["O", 0.2454, 0.549, 0.9106], ["O", 0.411, 0.4497, 0.8257], ["Sc", 0.6337, 0.9853, 0.6471], ["O", 0.0235, 0.0038, 0.9642], ["O", 0.1524, 0.9311, 0.8305], ["O", 0.2481, 0.582, 0.6243], ["Si", 0.5063, 0.9752, 0.9306], ["O", 0.6921, 0.7242, 0.665], ["Si", 0.9939, 0.9875, 0.6813], ["O", 0.9983, 0.433, 0.962], ["O", 0.6414, 0.941, 0.7997], ["Si", 0.6861, 0.701, 0.6317], ["O", 0.063, 0.3514, 0.651], ["Si", 0.5588, 0.5471, 0.8097], ["O", 0.1958, 0.8701, 0.9661], ["O", 0.9052, 0.3226, 0.7465], ["Si", 0.9235, 0.198, 0.7349], ["Si", 0.4435, 0.2129, 0.939], ["O", 0.067, 0.2666, 0.7167], ["O", 0.9283, 0.2596, 0.916], ["Si", 0.1346, 0.6376, 0.7875], ["O", 0.5749, 0.5591, 0.9601], ["Si", 0.1148, 0.127, 0.9429], ["O", 0.6474, 0.1286, 0.835], ["Si", 0.0475, 0.0532, 0.7653], ["O", 0.2033, 0.6603, 0.8178], ["Sc", 0.6027, 0.3167, 0.8846], ["O", 0.8244, 0.153, 0.6245], ["O", 0.4988, 0.2412, 0.7545], ["Si", 0.6029, 0.8179, 0.7773], ["Si", 0.4456, 0.4835, 0.7166], ["O", 0.1182, 0.5923, 0.674], ["Si", 0.1814, 0.0744, 0.8169], ["O", 0.9761, 0.5131, 0.7882], ["O", 0.8224, 0.6978, 0.6212], ["O", 0.2552, 0.3913, 0.871], ["O", 0.3071, 0.7055, 0.714], ["O", 0.4911, 0.2161, 0.9716], ["Si", 0.1955, 0.9177, 0.6511], ["O", 0.8771, 0.9036, 0.7054], ["O", 0.1185, 0.6634, 0.9322], ["Si", 0.9752, 0.1943, 0.6394], ["O", 0.6905, 0.8466, 0.62], ["O", 0.5886, 0.1246, 0.6635], ["Si", 0.4915, 0.1245, 0.6389], ["O", 0.1901, 0.1764, 0.7511], ["O", 0.8501, 0.0896, 0.876], ["O", 0.0475, 0.045, 0.7987], ["O", 0.4251, 0.8894, 0.8338], ["O", 0.1911, 0.7823, 0.8647], ["Si", 0.9639, 0.2864, 0.9489], ["Sc", 0.6392, 0.5952, 0.9203], ["Si", 0.9586, 0.8965, 0.9059], ["O", 0.338, 0.3242, 0.7091], ["O", 0.459, 0.0924, 0.9221], ["O", 0.6862, 0.5996, 0.8314], ["O", 0.5002, 0.8013, 0.6609], ["Si", 0.3387, 0.335, 0.8502], ["O", 0.3838, 0.5415, 0.7402], ["Si", 0.7543, 0.9118, 0.7229], ["O", 0.6553, 0.0187, 0.916], ["Si", 0.269, 0.6737, 0.9321], ["O", 0.0484, 0.9115, 0.6601], ["O", 0.2101, 0.5926, 0.7643], ["Si", 0.3975, 0.1025, 0.7721], ["Si", 0.7829, 0.2812, 0.8285], ["O", 0.9333, 0.3054, 0.8386], ["O", 0.7244, 0.241, 0.8867], ["O", 0.5418, 0.564, 0.6216], ["O", 0.6082, 0.8092, 0.7085], ["Si", 0.1935, 0.7244, 0.6957], ["O", 0.5832, 0.4889, 0.7297], ["O", 0.0028, 0.8918, 0.8732], ["Si", 0.1073, 0.5165, 0.6436], ["O", 0.5618, 0.6794, 0.7953], ["O", 0.3894, 0.8233, 0.9191], ["Sc", 0.0224, 0.2315, 0.8619], ["O", 0.1652, 0.8284, 0.6232], ["Si", 0.2915, 0.7484, 0.845], ["Si", 0.7814, 0.1449, 0.899], ["O", 0.1091, 0.2699, 0.9553], ["O", 0.7286, 0.8551, 0.7551], ["O", 0.7693, 0.2769, 0.7945], ["O", 0.4674, 0.7945, 0.7597], ["O", 0.3455, 0.6578, 0.8613], ["O", 0.9191, 0.6729, 0.9626], ["O", 0.1061, 0.7555, 0.7205], ["Si", 0.3444, 0.5547, 0.8855], ["O", 0.7267, 0.5298, 0.8825]]}, "structure_after_r2scan": {"lattice_angstrom": [[9.567, 5.524, 0.0], [-9.567, 5.524, 0.0], [0.0, 0.0, 47.978]], "sites_fractional": [["Ga", 0.9943, 0.5027, 0.5865], ["Ga", 0.1631, 0.8339, 0.5856], ["Ga", 0.0031, 0.0139, 0.5837], ["Ga", 0.1581, 0.3215, 0.5845], ["Ga", 0.315, 0.6526, 0.5892], ["Ga", 0.342, 0.1718, 0.5797], ["Ga", 0.5017, 0.5094, 0.585], ["Ga", 0.6658, 0.835, 0.5825], ["Ga", 0.4968, 0.9949, 0.5826], ["Ga", 0.6559, 0.3286, 0.5862], ["Ga", 0.831, 0.6699, 0.5847], ["Ga", 0.8295, 0.1687, 0.585], ["N", 0.1613, 0.6675, 0.5718], ["N", 0.3321, 0.0003, 0.5711], ["N", 0.1741, 0.167, 0.5693], ["N", 0.3251, 0.4935, 0.5731], ["N", 0.489, 0.8224, 0.5725], ["N", 0.5004, 0.3427, 0.5703], ["N", 0.6669, 0.6706, 0.5692], ["N", 0.8341, 0.0058, 0.5708], ["N", 0.6642, 0.1665, 0.5712], ["N", 0.8251, 0.4971, 0.5728], ["N", 0.9996, 0.8413, 0.5724], ["N", 0.9976, 0.3349, 0.5723], ["Ga", 0.1665, 0.6664, 0.5315], ["Ga", 0.3325, 0.9988, 0.5301], ["Ga", 0.1673, 0.167, 0.5292], ["Ga", 0.3325, 0.4998, 0.5318], ["Ga", 0.4973, 0.8301, 0.5313], ["Ga", 0.5016, 0.3364, 0.53], ["Ga", 0.667, 0.6669, 0.5299], ["Ga", 0.8334, 0.0009, 0.5303], ["Ga", 0.6672, 0.1675, 0.5307], ["Ga", 0.8323, 0.4994, 0.5317], ["Ga", 0.9999, 0.8343, 0.5313], ["Ga", 0.9996, 0.3342, 0.5313], ["N", 0.0, 0.5, 0.5173], ["N", 0.1667, 0.8333, 0.5173], ["N", 0.0, 0.0, 0.5173], ["N", 0.1667, 0.3333, 0.5173], ["N", 0.3333, 0.6667, 0.5173], ["N", 0.3333, 0.1667, 0.5173], ["N", 0.5, 0.5, 0.5173], ["N", 0.6667, 0.8333, 0.5173], ["N", 0.5, 0.0, 0.5173], ["N", 0.6667, 0.3333, 0.5173], ["N", 0.8333, 0.6667, 0.5173], ["N", 0.8333, 0.1667, 0.5173], ["Ga", 0.0, 0.5, 0.4765], ["Ga", 0.1667, 0.8333, 0.4765], ["Ga", 0.0, 0.0, 0.4765], ["Ga", 0.1667, 0.3333, 0.4765], ["Ga", 0.3333, 0.6667, 0.4765], ["Ga", 0.3333, 0.1667, 0.4765], ["Ga", 0.5, 0.5, 0.4765], ["Ga", 0.6667, 0.8333, 0.4765], ["Ga", 0.5, 0.0, 0.4765], ["Ga", 0.6667, 0.3333, 0.4765], ["Ga", 0.8333, 0.6667, 0.4765], ["Ga", 0.8333, 0.1667, 0.4765], ["N", 0.1667, 0.6667, 0.4632], ["N", 0.3333, 1.0, 0.4632], ["N", 0.1667, 0.1667, 0.4632], ["N", 0.3333, 0.5, 0.4632], ["N", 0.5, 0.8333, 0.4632], ["N", 0.5, 0.3333, 0.4632], ["N", 0.6667, 0.6667, 0.4632], ["N", 0.8333, 1.0, 0.4632], ["N", 0.6667, 0.1667, 0.4632], ["N", 0.8333, 0.5, 0.4632], ["N", 0.0, 0.8333, 0.4632], ["N", 1.0, 0.3333, 0.4632], ["Ga", 0.1667, 0.6667, 0.4224], ["Ga", 0.3333, 1.0, 0.4224], ["Ga", 0.1667, 0.1667, 0.4224], ["Ga", 0.3333, 0.5, 0.4224], ["Ga", 0.5, 0.8333, 0.4224], ["Ga", 0.5, 0.3333, 0.4224], ["Ga", 0.6667, 0.6667, 0.4224], ["Ga", 0.8333, 1.0, 0.4224], ["Ga", 0.6667, 0.1667, 0.4224], ["Ga", 0.8333, 0.5, 0.4224], ["Ga", 0.0, 0.8333, 0.4224], ["Ga", 1.0, 0.3333, 0.4224], ["N", 0.0, 0.5, 0.4091], ["N", 0.1667, 0.8333, 0.4091], ["N", 0.0, 0.0, 0.4091], ["N", 0.1667, 0.3333, 0.4091], ["N", 0.3333, 0.6667, 0.4091], ["N", 0.3333, 0.1667, 0.4091], ["N", 0.5, 0.5, 0.4091], ["N", 0.6667, 0.8333, 0.4091], ["N", 0.5, 0.0, 0.4091], ["N", 0.6667, 0.3333, 0.4091], ["N", 0.8333, 0.6667, 0.4091], ["N", 0.8333, 0.1667, 0.4091], ["Ga", 0.0, 0.5, 0.3683], ["Ga", 0.1667, 0.8333, 0.3683], ["Ga", 0.0, 0.0, 0.3683], ["Ga", 0.1667, 0.3333, 0.3683], ["Ga", 0.3333, 0.6667, 0.3683], ["Ga", 0.3333, 0.1667, 0.3683], ["Ga", 0.5, 0.5, 0.3683], ["Ga", 0.6667, 0.8333, 0.3683], ["Ga", 0.5, 0.0, 0.3683], ["Ga", 0.6667, 0.3333, 0.3683], ["Ga", 0.8333, 0.6667, 0.3683], ["Ga", 0.8333, 0.1667, 0.3683], ["N", 0.1667, 0.6667, 0.3549], ["N", 0.3333, 1.0, 0.3549], ["N", 0.1667, 0.1667, 0.3549], ["N", 0.3333, 0.5, 0.3549], ["N", 0.5, 0.8333, 0.3549], ["N", 0.5, 0.3333, 0.3549], ["N", 0.6667, 0.6667, 0.3549], ["N", 0.8333, 1.0, 0.3549], ["N", 0.6667, 0.1667, 0.3549], ["N", 0.8333, 0.5, 0.3549], ["N", 0.0, 0.8333, 0.3549], ["N", 1.0, 0.3333, 0.3549], ["H", 0.3333, 1.0, 0.3337], ["H", 0.1667, 0.1667, 0.3337], ["H", 0.3333, 0.5, 0.3337], ["H", 0.5, 0.8333, 0.3337], ["H", 0.6667, 0.6667, 0.3337], ["H", 0.6667, 0.1667, 0.3337], ["H", 0.8333, 0.5, 0.3337], ["H", 0.0, 0.8333, 0.3337], ["H", 1.0, 0.3333, 0.3337], ["Ga", 0.9978, 0.4907, 0.998], ["Ga", 0.1708, 0.8362, 0.0023], ["Ga", 0.0048, 0.9974, 0.0016], ["Ga", 0.1663, 0.3291, 0.9995], ["Ga", 0.3293, 0.6634, 0.9983], ["Ga", 0.3508, 0.1723, 0.0013], ["Ga", 0.5113, 0.5105, 0.9951], ["Ga", 0.6681, 0.832, 0.0053], ["Ga", 0.5002, 0.9966, 0.9991], ["Ga", 0.6524, 0.3246, 0.0013], ["Ga", 0.8454, 0.6671, 0.9976], ["Ga", 0.8311, 0.1636, 0.0019], ["N", 0.1623, 0.6608, 0.0129], ["N", 0.3403, 0.0023, 0.0145], ["N", 0.1767, 0.1684, 0.0123], ["N", 0.336, 0.4977, 0.0107], ["N", 0.4983, 0.8276, 0.0135], ["N", 0.503, 0.3471, 0.0151], ["N", 0.678, 0.6699, 0.0126], ["N", 0.8358, 0.9984, 0.0141], ["N", 0.6638, 0.1645, 0.0136], ["N", 0.8291, 0.4908, 0.0114], ["N", 0.0019, 0.8321, 0.0149], ["N", 0.0032, 0.3284, 0.0143], ["Ga", 0.1657, 0.665, 0.0535], ["Ga", 0.3344, 0.0005, 0.0545], ["Ga", 0.1689, 0.168, 0.0537], ["Ga", 0.3345, 0.4995, 0.0525], ["Ga", 0.4982, 0.8324, 0.0543], ["Ga", 0.5005, 0.3361, 0.0547], ["Ga", 0.6682, 0.6649, 0.0537], ["Ga", 0.8344, 0.0004, 0.0549], ["Ga", 0.6657, 0.1664, 0.0542], ["Ga", 0.8331, 0.4989, 0.053], ["Ga", 0.9995, 0.8323, 0.0545], ["Ga", 0.0013, 0.3337, 0.0543], ["N", 0.0, 0.5, 0.0675], ["N", 0.1667, 0.8333, 0.0675], ["N", 0.0, 0.0, 0.0675], ["N", 0.1667, 0.3333, 0.0675], ["N", 0.3333, 0.6667, 0.0675], ["N", 0.3333, 0.1667, 0.0675], ["N", 0.5, 0.5, 0.0675], ["N", 0.6667, 0.8333, 0.0675], ["N", 0.5, 0.0, 0.0675], ["N", 0.6667, 0.3333, 0.0675], ["N", 0.8333, 0.6667, 0.0675], ["N", 0.8333, 0.1667, 0.0675], ["Ga", 0.0, 0.5, 0.1083], ["Ga", 0.1667, 0.8333, 0.1083], ["Ga", 0.0, 0.0, 0.1083], ["Ga", 0.1667, 0.3333, 0.1083], ["Ga", 0.3333, 0.6667, 0.1083], ["Ga", 0.3333, 0.1667, 0.1083], ["Ga", 0.5, 0.5, 0.1083], ["Ga", 0.6667, 0.8333, 0.1083], ["Ga", 0.5, 0.0, 0.1083], ["Ga", 0.6667, 0.3333, 0.1083], ["Ga", 0.8333, 0.6667, 0.1083], ["Ga", 0.8333, 0.1667, 0.1083], ["N", 0.1667, 0.6667, 0.1216], ["N", 0.3333, 1.0, 0.1216], ["N", 0.1667, 0.1667, 0.1216], ["N", 0.3333, 0.5, 0.1216], ["N", 0.5, 0.8333, 0.1216], ["N", 0.5, 0.3333, 0.1216], ["N", 0.6667, 0.6667, 0.1216], ["N", 0.8333, 1.0, 0.1216], ["N", 0.6667, 0.1667, 0.1216], ["N", 0.8333, 0.5, 0.1216], ["N", 0.0, 0.8333, 0.1216], ["N", 1.0, 0.3333, 0.1216], ["Ga", 0.1667, 0.6667, 0.1624], ["Ga", 0.3333, 1.0, 0.1624], ["Ga", 0.1667, 0.1667, 0.1624], ["Ga", 0.3333, 0.5, 0.1624], ["Ga", 0.5, 0.8333, 0.1624], ["Ga", 0.5, 0.3333, 0.1624], ["Ga", 0.6667, 0.6667, 0.1624], ["Ga", 0.8333, 1.0, 0.1624], ["Ga", 0.6667, 0.1667, 0.1624], ["Ga", 0.8333, 0.5, 0.1624], ["Ga", 0.0, 0.8333, 0.1624], ["Ga", 1.0, 0.3333, 0.1624], ["N", 0.0, 0.5, 0.1757], ["N", 0.1667, 0.8333, 0.1757], ["N", 0.0, 0.0, 0.1757], ["N", 0.1667, 0.3333, 0.1757], ["N", 0.3333, 0.6667, 0.1757], ["N", 0.3333, 0.1667, 0.1757], ["N", 0.5, 0.5, 0.1757], ["N", 0.6667, 0.8333, 0.1757], ["N", 0.5, 0.0, 0.1757], ["N", 0.6667, 0.3333, 0.1757], ["N", 0.8333, 0.6667, 0.1757], ["N", 0.8333, 0.1667, 0.1757], ["Ga", 0.0, 0.5, 0.2165], ["Ga", 0.1667, 0.8333, 0.2165], ["Ga", 0.0, 0.0, 0.2165], ["Ga", 0.1667, 0.3333, 0.2165], ["Ga", 0.3333, 0.6667, 0.2165], ["Ga", 0.3333, 0.1667, 0.2165], ["Ga", 0.5, 0.5, 0.2165], ["Ga", 0.6667, 0.8333, 0.2165], ["Ga", 0.5, 0.0, 0.2165], ["Ga", 0.6667, 0.3333, 0.2165], ["Ga", 0.8333, 0.6667, 0.2165], ["Ga", 0.8333, 0.1667, 0.2165], ["N", 0.1667, 0.6667, 0.2299], ["N", 0.3333, 1.0, 0.2299], ["N", 0.1667, 0.1667, 0.2299], ["N", 0.3333, 0.5, 0.2299], ["N", 0.5, 0.8333, 0.2299], ["N", 0.5, 0.3333, 0.2299], ["N", 0.6667, 0.6667, 0.2299], ["N", 0.8333, 1.0, 0.2299], ["N", 0.6667, 0.1667, 0.2299], ["N", 0.8333, 0.5, 0.2299], ["N", 0.0, 0.8333, 0.2299], ["N", 1.0, 0.3333, 0.2299], ["H", 0.3333, 1.0, 0.2511], ["H", 0.1667, 0.1667, 0.2511], ["H", 0.3333, 0.5, 0.2511], ["H", 0.5, 0.8333, 0.2511], ["H", 0.6667, 0.6667, 0.2511], ["H", 0.6667, 0.1667, 0.2511], ["H", 0.8333, 0.5, 0.2511], ["H", 0.0, 0.8333, 0.2511], ["H", 1.0, 0.3333, 0.2511], ["O", 0.9791, 0.5027, 0.624], ["O", 0.7361, 0.3951, 0.8399], ["O", 0.5548, 0.2614, 0.6189], ["Si", 0.1661, 0.2128, 0.7191], ["O", 0.4234, 0.2761, 0.862], ["O", 0.2464, 0.8652, 0.6761], ["O", 0.0105, 0.9084, 0.7508], ["O", 0.1788, 0.1905, 0.8381], ["Si", 0.0592, 0.8136, 0.8545], ["O", 0.9276, 0.0739, 0.663], ["O", 0.9296, 0.6668, 0.8436], ["O", 0.5483, 0.4454, 0.7843], ["Si", 0.7681, 0.5524, 0.8492], ["O", 0.0519, 0.8473, 0.9207], ["Si", 0.1187, 0.8489, 0.7476], ["O", 0.0976, 0.7614, 0.7759], ["O", 0.2777, 0.9802, 0.7496], ["O", 0.3152, 0.6452, 0.9613], ["O", 0.922, 0.1049, 0.7606], ["O", 0.0282, 0.0645, 0.9131], ["O", 0.7903, 0.7893, 0.9136], ["O", 0.7479, 0.4447, 0.755], ["O", 0.327, 0.0796, 0.6438], ["O", 0.3045, 0.1331, 0.7964], ["O", 0.5347, 0.351, 0.9209], ["Si", 0.5851, 0.4, 0.7552], ["O", 0.4403, 0.5539, 0.6863], ["Si", 0.0619, 0.759, 0.946], ["O", 0.8308, 0.156, 0.9646], ["O", 0.7704, 0.058, 0.7186], ["O", 0.2746, 0.1768, 0.9414], ["Si", 0.5366, 0.9943, 0.8143], ["O", 0.5186, 0.9686, 0.9632], ["O", 0.4824, 0.5775, 0.8935], ["O", 0.1228, 0.082, 0.6988], ["O", 0.0648, 0.1759, 0.6144], ["O", 0.4979, 0.9983, 0.6206], ["Si", 0.3364, 0.6669, 0.743], ["Si", 0.5485, 0.7148, 0.6795], ["O", 0.4669, 0.0334, 0.7888], ["Si", 0.8353, 0.381, 0.7695], ["O", 0.2393, 0.5444, 0.9108], ["O", 0.3974, 0.4474, 0.8258], ["Sc", 0.6372, 0.989, 0.6481], ["O", 0.0194, 0.0006, 0.9644], ["O", 0.1427, 0.928, 0.8302], ["O", 0.2471, 0.5849, 0.6246], ["Si", 0.5004, 0.9728, 0.9304], ["O", 0.6819, 0.7138, 0.6651], ["Si", 0.9853, 0.9846, 0.681], ["O", 0.9944, 0.4312, 0.9623], ["O", 0.6328, 0.9385, 0.7996], ["Si", 0.6798, 0.6961, 0.6318], ["O", 0.0613, 0.353, 0.6512], ["Si", 0.5431, 0.5408, 0.8089], ["O", 0.1906, 0.8661, 0.9656], ["O", 0.8743, 0.3088, 0.7445], ["Si", 0.9018, 0.1874, 0.7346], ["Si", 0.4368, 0.2103, 0.9383], ["O", 0.0455, 0.2567, 0.7165], ["O", 0.9218, 0.2581, 0.9162], ["Si", 0.1172, 0.6338, 0.7864], ["O", 0.5686, 0.5564, 0.9595], ["Si", 0.1079, 0.1229, 0.9428], ["O", 0.6331, 0.1237, 0.8348], ["Si", 0.0313, 0.0506, 0.7654], ["O", 0.1871, 0.6607, 0.8167], ["Sc", 0.5944, 0.3136, 0.8833], ["O", 0.8235, 0.1555, 0.6244], ["O", 0.4867, 0.2316, 0.754], ["Si", 0.5952, 0.8154, 0.7772], ["Si", 0.4284, 0.4794, 0.7157], ["O", 0.114, 0.5951, 0.6737], ["Si", 0.1695, 0.0695, 0.8163], ["O", 0.9653, 0.4977, 0.7867], ["O", 0.8143, 0.689, 0.6215], ["O", 0.2425, 0.3831, 0.8709], ["O", 0.3023, 0.7145, 0.7135], ["O", 0.4871, 0.2178, 0.9708], ["Si", 0.1931, 0.9221, 0.6506], ["O", 0.8648, 0.8942, 0.7038], ["O", 0.1129, 0.6598, 0.9317], ["Si", 0.9736, 0.1962, 0.6394], ["O", 0.6898, 0.845, 0.6205], ["O", 0.5863, 0.1236, 0.6642], ["Si", 0.4928, 0.1265, 0.6392], ["O", 0.1743, 0.1753, 0.7515], ["O", 0.8451, 0.0903, 0.8758], ["O", 0.0331, 0.0373, 0.7986], ["O", 0.4153, 0.8804, 0.8341], ["O", 0.1788, 0.7773, 0.8645], ["Si", 0.959, 0.2844, 0.949], ["Sc", 0.6282, 0.5902, 0.9192], ["Si", 0.9497, 0.8917, 0.9058], ["O", 0.3171, 0.3212, 0.7087], ["O", 0.4513, 0.0882, 0.922], ["O", 0.674, 0.5921, 0.8296], ["O", 0.502, 0.8061, 0.6619], ["Si", 0.327, 0.3296, 0.8498], ["O", 0.3696, 0.5416, 0.739], ["Si", 0.7434, 0.8982, 0.7228], ["O", 0.65, 0.0185, 0.9158], ["Si", 0.2637, 0.6709, 0.9318], ["O", 0.0455, 0.9168, 0.6588], ["O", 0.2033, 0.6026, 0.7633], ["Si", 0.3841, 0.0946, 0.772], ["Si", 0.7679, 0.2751, 0.8273], ["O", 0.9191, 0.2986, 0.8364], ["O", 0.7199, 0.2422, 0.8868], ["O", 0.5341, 0.5631, 0.6212], ["O", 0.5969, 0.7882, 0.7097], ["Si", 0.1855, 0.7276, 0.6955], ["O", 0.5633, 0.479, 0.7288], ["O", 0.9931, 0.8881, 0.8731], ["Si", 0.1055, 0.5184, 0.6437], ["O", 0.5484, 0.6754, 0.795], ["O", 0.3843, 0.8202, 0.9188], ["Sc", 0.0116, 0.2272, 0.8592], ["O", 0.1631, 0.8311, 0.6229], ["Si", 0.2766, 0.7418, 0.8443], ["Si", 0.7764, 0.1457, 0.8989], ["O", 0.1029, 0.2658, 0.9553], ["O", 0.7228, 0.849, 0.7555], ["O", 0.7485, 0.2692, 0.7934], ["O", 0.464, 0.7971, 0.7588], ["O", 0.3239, 0.6447, 0.8604], ["O", 0.9151, 0.6691, 0.9628], ["O", 0.0927, 0.7543, 0.7195], ["Si", 0.3317, 0.5474, 0.8848], ["O", 0.7152, 0.5269, 0.8812]]}, "definitions": "The barrier for holes is the channel's valence edge less the insulator's, and that for electrons is the insulator's conduction edge less the channel's. By our own rule, the glass's valence edge passes over one filled level for every 20 anions, which in oxides usually puts it 0.2 to 0.7 eV under the highest, and with nitrogen can put it further. Its conduction edge passes over up to as many empty levels that are spread over fewer than ten atoms.", "run_times": ["r²SCAN and HSE06 on the channel's crystal (4 atoms): 11 s on 16 vCPUs (Intel Xeon).", "melt, quench and vibrations of the glass with PET-MAD, 6 runs (115 atoms): 929 to 3,135 s each on 4 vCPUs (AMD EPYC, Intel Xeon).", "r²SCAN relaxation of the glass in the DFT code, 6 runs (115 atoms): 183 to 496 s each on 16 vCPUs (AMD EPYC, Intel Xeon).", "levels of the glass in the DFT code, once with HSE06 and twice with dielectric-dependent PBE0, 6 runs (115 atoms): 244 to 432 s each on 16 vCPUs (AMD EPYC, Intel Xeon).", "melt and quench of the insulator on the channel with PET-MAD, 10 runs (298 atoms): 1,289 to 6,623 s each on 16 vCPUs (AMD EPYC).", "r²SCAN relaxation of the stack in the DFT code, 10 runs (388 atoms): 256 to 1,274 s each on 16 vCPUs (AMD EPYC, Intel Xeon)."]}